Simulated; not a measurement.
{"formula": "La2CuGaSe5", "space_group": "Cmc2_1", "property": "point defect", "of": {"defect": "Ga vacancy"}, "method": {"name": "HSE06 supercell at one k-point, with the atoms held where r²SCAN+rVV10 left them after a search in PBEsol, and corrected for its size", "program": "VASP 6.6.1, with our DFT code for the band gap and the permittivities, and pydefect 0.10.1 for the correction"}, "notes": ["Charges from +1 to −3 were calculated, in a supercell of 54 atoms whose images lie 10.9 Å apart. There, at one mean-value k-point, away from Γ, VASP relaxed 28 defect structures with PBEsol, and then, with r²SCAN+rVV10, the best at each charge that the defect held. A relaxation stops, often at its first step in the second functional, once it is predicted to gain under 4 meV more in the first or 8 meV in the second, and that gain is counted. One that runs out of steps may have up to 50 meV left. The size correction (after Kumagai and Oba) uses a static permittivity of 16.7 to 18.6 by axis.", "Only the nearest neighbours are listed, so longer bonds may be left out.", "The remaining notes are on the crystal's structure and ground state.", "r²SCAN+rVV10 puts Cu's and Ag's filled d levels too high, so such a compound's gap is typically 0.6 to 1.1 eV too narrow, and can close."], "caution": "Some of these results are doubtful; see the notes after them.", "values": {"host_band_gap_eV": 1.4, "stable_charges": null, "transition_levels": [{"charges": "+1/-1", "above_valence_band_eV": null, "below_conduction_band_eV": null}, {"charges": "-1/-3", "above_valence_band_eV": 0.99, "below_conduction_band_eV": 0.41}]}, "structure": {"cell": {"a": 4.085, "b": 17.989, "c": 11.919}, "sites": [["La", "4a", 0, 0.1174, 0], ["La", "4a", 0, 0.1323, 0.3838], ["Cu", "4a", 0, 0.2457, 0.6018], ["Ga", "4a", 0, 0.4259, 0.2312], ["Se", "4a", 0, 0.0434, 0.6251], ["Se", "4a", 0, 0.2933, 0.0264], ["Se", "4a", 0, 0.3136, 0.3373], ["Se", "4a", 0, 0.3614, 0.6894], ["Se", "4a", 0, 0.4992, 0.903]], "relaxed_in": "r²SCAN+rVV10", "starting_structure": "a calculated one from the Alexandria database"}, "ground_state": {"method": "r²SCAN+rVV10", "program": "our DFT code", "energy_above_hull_meV_per_atom": 43, "magnetic_order": "none"}, "notes_on_the_results": {"notes": ["VASP then ran HSE06 on four of the defect's structures and on the perfect cell, with the atoms held. Those are the states that were stable in r²SCAN or might become so, and the hybrid hasn't tested any other charge. The valence-band top is the perfect cell's highest level, moved by r²SCAN's step from its k-point to the true top, and the gap of 1.4 eV is HSE06's by our DFT code.", "As the Fermi level rises through the gap, the defect's charge seems to go from +1 to −1, then −3. (+1/−1) isn't settled: at a charge of 0, its hole might trap itself in so polar a crystal, and no distortion that would trap it was calculated. Whatever that state's energy, the charges +1 and −1 cross 0.48 eV above the valence-band top and 0.92 eV below the conduction-band bottom, so the acceptor level is at least that deep. The charge of +1 may not be stable at all, since the state at a charge of 0 may lie lower. (−1/−3) lies 0.99 eV above the valence-band top and 0.41 eV below the conduction-band bottom. It takes more than one electron at once (negative U), and there the charge −2 lies 0.19 eV higher.", "Counting from the valence-band top, the study from r²SCAN+rVV10's energies, in the same gap, has (+1/−1) unsettled at 0.38 eV; (−1/−3) at 0.83 eV.", "At a charge of −3, its 4 nearest Se (at first 2.38 to 2.46 Å away) move by up to 0.3 Å outwards. At a charge of −1, its 4 nearest Se (at first 2.38 to 2.46 Å away) move by up to 0.7 Å inwards, and two Se have formed a bond of 2.39 Å. At a charge of +1, one Se atom nearby moves 1.9 Å towards the site, and then has 2 Se at 2.40 Å.", "At a charge of −1 or above, the vacancy's holes can bond the anions around it in many ways. So further starting structures brought those anions together, or moved one towards the empty site. The most promising new structures, if any, were also relaxed in r²SCAN+rVV10, and count where it finds them clearly lower. A still lower one isn't ruled out. Much of the conduction-band bottom lies on La, whose 4f levels r²SCAN+rVV10 misplaces, so the defect's levels are less sure than usual.", "The study in r²SCAN has these doubts, which the hybrid hasn't tested. With the Fermi level at the conduction-band bottom, Cu on Ga's site and a distant vacancy of Cu together cost 1.0 eV less, so there this vacancy may turn into such a pair."], "on_the_method": {"known_error": "This sort of defect wasn't checked systematically, but donors' levels deeper than 0.1 eV were 0.3 eV from measured ones on average, and anion vacancies' 0.5 eV."}}, "run_times": {"this_property": ["Our DFT code, r²SCAN single point, 2 runs (18 atoms): 20 s (24 k-points) and 55 s (120 k-points) on 4 vCPUs (AMD EPYC).", "Our DFT code, r²SCAN single point with band energies (18 atoms, 81 k-points, bands at 86 k-points): 35 s on 16 vCPUs (AMD EPYC).", "Our DFT code, r²SCAN single point with band energies, 2 runs (18 atoms, 81 k-points, bands at 4 k-points): 42 to 49 s each on 4 vCPUs (AMD EPYC).", "Our DFT code, HSE06 single point (18 atoms, 60 k-points): 5.3 min on 32 vCPUs (AMD EPYC).", "Our DFT code, r²SCAN DFPT Γ-point phonons, permittivity and Born charges with their ground state (18 atoms, 81 k-points, 192-point k-mesh for the density and further k-points of its own for the field's response): 5.6 min on 16 vCPUs (AMD EPYC).", "pydefect, finite-size charge corrections, 40 runs: 2 to 3 s each on 4 vCPUs, summing to 84 s.", "Its runs, timed or not, include those on the perfect crystal, and the semilocal search for the defect's structures."]}}